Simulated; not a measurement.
{"film": "amorphous Ga₂O₃", "gas": "H₂", "method": "Plane-wave PAW DFT in VASP 6.6.1, at Γ, in fixed periodic cells with one neutral molecule or atom of the gas. The learned potential PET-MAD-S 1.6, with D3, proposed the sites and paths, and chose the optimiser's steps. Any structure here was then relaxed on r²SCAN+rVV10's own forces, with a cutoff of 400 eV and VASP's standard PAW datasets for most non-metals. Those settings also gave the vibrations, and leave multiple bonds such as N₂'s about 1% too long. Energies are single points at those structures, with more accurate datasets and a cutoff of 600 eV, in r²SCAN+rVV10, rev-vdW-DF2, PBE0-D3(BJ) and r²SCAN. The last lacks long-range dispersion, and any of them may prefer another site or path than the first's. Spin is assumed to be absent. Energies have no zero-point or thermal term, unless they say so.", "cells": "The film is modelled by 6 periodic cells, with no surface, which were chosen from 8 for a low energy and a wide gap. First the learned potential PET-MAD-S 1.6 quenched them from the melt at a median of about 50 K/ps, with springs to keep hot anions from pairing. r²SCAN, in an earlier build of our DFT code, then aged each by keeping whichever of over 100 local disturbances lowered it, and r²SCAN+rVV10 relaxed it to zero stress. This case tried 5 of them, with their atoms relaxed again in VASP.", "check_against_measurements": "This case has no verdict of its own. r²SCAN+rVV10's medians, with zero-point energy, were compared with measurements by marks that were set beforehand. Plain, melt-quenched amorphous SiO₂ passes, against silica glass. For He, Ne, H₂, O₂, Ar and N₂ the barriers to diffusion are off by 0.11 eV (14%) on average, and the permeabilities, at 200 to 1,000 °C, by a factor of 5. With Kr too, the permeabilities' activation energies are off by 0.16 eV (19%). Ar's barriers are too high, and O₂'s and N₂'s too low. SiO₂ of ordinary density that was built by bond switching is too open: its permeabilities are about 30 times too high, and their activation energies just miss their mark of 25%. A looser set of four barriers to diffusion, whose real films may differ from these cells, is off by 44%, and misses its mark of 35%. He's in amorphous ZrSiO₄ is within 1%, and water's is too low by under 10% in SiO₂ and by about a quarter in porous SiCOH, but H₂'s in hydrogenated carbon is six times too high. Against membranes that probably have pores or defects, with no mark, the activation energies of He and H₂ in SiC:H are six to eight times too high, and in the most methylated SiCOH, He's is about 20% too high and CO₂'s a third of the measured one. So a deposited film may pass a gas far more easily than these cells do.", "known_errors": "These are of the barrier to permeation in r²SCAN+rVV10, with percentages of the values' mean size. A case's cells scatter by 0.42 eV (37%) on average, as a standard deviation, so a median of five is itself rough. In cells of 22 films, nearly all of light elements, eight k-points or single points in a second code (our DFT code) each moved it by under 0.01 eV (under 1%) on average. Relaxing at the final settings moved it by 0.02 eV (1%), mostly through one cell that fell by a fifth. In the learned potential, eight copies of the cell with one molecule lowered it by 0.04 eV (3%) on average, and by up to 0.12 eV, in the 20 that converged. A harder search from another seed gave the same value, to 0.03 eV, in 24 of 28 cells, a lower one in two, a higher one in one, and no path in one. ", "film_alone": {"atoms_in_a_cell": {"Ga": 42, "O": 63}, "density_g_per_cm3": 5.38, "median_gap_at_Γ_eV": {"r²SCAN+rVV10": 2.44, "rev-vdW-DF2": 1.9, "PBE0-D3(BJ)": 4.38, "r²SCAN": 2.48}}, "definitions": "A cell's path is the lowest that was found on which the gas can go on without end, in any one direction, through the periodic film. A window is a narrow place between two voids, and a top is a maximum of the energy along a path. The barrier to permeation is the highest top's energy minus the free gas's, and is negative where the whole path lies below that. The barrier to diffusion is that top's energy minus the cell's lowest site's, for a gas that has come to equilibrium among the sites. The gas has to stay whole, with no new covalent bond, though it may bind to a metal's ion, and H₂O, NH₃, HF and H₂ to any cation. Nothing here includes pinholes, cracks, grain boundaries, pores wider than a cell or transport after a reaction, any of which can carry far more in a real film. The potential searched the windows, dropping any hop in which the gas reacts, and it alone shows that a path joins up. DFT converged those of its tops that could be the highest, and their rivals, and then relaxed to both sides of the highest. A ring is a loop of the film's bonds at that top. The gas is followed in straight lines from the top to the minima on both sides, and may cross the smallest ring well before or after the top, which counts only if that ring is still whole. A larger ring is also named if one was found around the gas at the top. A top's lowest vibration is taken for the one along the path, and is left out. The gas's vibrations are harmonic, with the film held. One whose force constant is negative or under 0.05 eV/Å² is listed as soft, and is raised to that wherever it's used. The film's strain energy is that of its atoms as they stand, with the gas taken away, minus the relaxed film's. Two of the film's atoms count as bonded up to 0.33 Å beyond their covalent radii's sum, but not a metal to a metal, Si or Ge, nor two cations that only share an edge. A bond is listed as broken or made only if their distance also changes by more than 0.5 Å.", "cells_with_a_value": 5, "doubts": ["Some of these results are doubtful; see the notes after them."], "median_barrier_to_permeation_eV": {"r²SCAN+rVV10": 1.8, "rev-vdW-DF2": 1.83, "PBE0-D3(BJ)": 1.66, "r²SCAN": 1.9}, "methods_with_dispersion_agree_on_that": {"on_the_sign": true, "spread_eV": 0.17, "as_a_percent_of_r²SCAN+rVV10's": 9}, "median_barrier_to_diffusion_eV": {"r²SCAN+rVV10": 1.8, "rev-vdW-DF2": 1.7, "PBE0-D3(BJ)": 1.8, "r²SCAN": 1.81}, "r²SCAN+rVV10's_medians_with_the_gas's_zero-point_energy_eV": {"permeation": 1.97, "diffusion": 1.87}, "rough_permeability": {"about": "By transition-state theory at each cell's highest top alone: (kT/h) × (q_top/q_gas) × exp(−E/kT) × L²/(3V) ÷ RT. E is the barrier to permeation with no zero-point energy, L the path's repeat and V the cell's volume. q_top is the partition function of the gas's vibrations there, less the lowest, and q_gas the free ideal gas's in a unit volume, both from the bottoms of their wells. Every method takes r²SCAN+rVV10's vibrations. For a dilute gas, the flux through a film is this times the difference in pressure, divided by the thickness. It leaves out other paths and tops, tunnelling, the film's own motion and any change in the film on heating. It's therefore uncertain by a power of ten at best, and by many where the barrier is high, the film is cold or the cells differ.", "median_log10_of_mol_per_m_s_Pa": {"25 °C": {"r²SCAN+rVV10": -46.1, "rev-vdW-DF2": -46.6, "PBE0-D3(BJ)": -43.9, "r²SCAN": -47.9}, "200 °C": {"r²SCAN+rVV10": -34.1, "rev-vdW-DF2": -34.4, "PBE0-D3(BJ)": -32.7, "r²SCAN": -35.2}, "400 °C": {"r²SCAN+rVV10": -28.0, "rev-vdW-DF2": -28.2, "PBE0-D3(BJ)": -27.0, "r²SCAN": -28.8}}, "r²SCAN+rVV10's_in_each_cell": {"25 °C": [-46.1, -46.7, -43.8, -51.3, -41.1], "200 °C": [-34.1, -34.4, -32.7, -37.3, -31.0], "400 °C": [-28.0, -28.2, -27.2, -30.3, -25.9]}}, "by_cell": {"cell 1": {"search": "The potential tried 71 windows and relaxed 22 hops among 33 sites, in 21,719 force calls. The path repeats after 10.5 Å. DFT was run at 1 of its 4 tops, and at 0 of rival paths.", "highest_top": {"energy_above_the_free_gas_eV": {"r²SCAN+rVV10": 1.8, "rev-vdW-DF2": 2.01, "PBE0-D3(BJ)": 1.66, "r²SCAN": 1.9}, "r²SCAN+rVV10": {"it_is": "a converged saddle", "zero-point_energy_above_the_free_gas's_eV": 0.18, "gas's_wavenumbers_per_cm": [470, 730, 810, 960, 4260], "gas's_bonds_Å": [0.746], "nearest_contacts_Å": "H···O 1.95, H···O 1.97, H···O 2.04, H···O 2.13, H···Ga 2.23, H···Ga 2.45", "gas's_Bader_charge": -0.02, "from_its_centre_to_the_untouched_film's_nearest_atom_Å": 1.58, "film's_largest_move_Å": "Ga 0.85", "film's_strain_energy_eV": 0.95, "film's_bonds_changed": {"broken": {"Ga–O": 2}, "made": {"Ga–O": 1}}, "gas's_atoms_from_its_centre_Å": "H 0.14 -0.34 -0.06; H -0.14 0.34 0.06", "film's_atoms_within_4_Å_of_that_centre": "O 0.89 -1.35 1.45; O -1.17 -1.17 -1.51; O 0.94 1.74 1.08; O -1.50 1.61 -0.53; Ga -1.88 -1.27 0.15; Ga 2.01 0.26 1.41; O 0.76 1.02 -2.18; Ga -1.13 0.68 -2.18; Ga 2.21 0.04 -1.89; Ga -0.66 2.78 0.72; O 2.95 -0.11 -0.18; Ga 0.75 -2.97 0.49; O -2.92 -0.11 1.10; O -1.18 -2.83 0.80; Ga -3.21 1.69 0.32; O 2.61 -1.79 -2.16; O -3.05 0.66 -2.31; O -2.36 2.57 1.76; Ga 1.36 -1.90 3.16; O 2.38 -0.28 3.18"}}, "barrier_to_diffusion_eV": {"r²SCAN+rVV10": 1.92, "rev-vdW-DF2": 2.08, "PBE0-D3(BJ)": 1.8, "r²SCAN": 1.9}, "the_step_across_that_top_in_r²SCAN+rVV10": {"gas's_move_Å": 3.3, "film's_largest_move_Å": 0.3, "smallest_ring_found_that_the_gas_passes_through": "Ga₅O₅", "top_above_the_minima_on_its_two_sides,_at_the_relaxations'_settings_eV": [1.34, 0.44]}}, "cell 2": {"search": "The potential tried 74 windows and relaxed 57 hops among 42 sites, in 35,940 force calls. The path repeats after 10.8 Å. DFT was run at 1 of its 5 tops, and at 11 of rival paths.", "highest_top": {"energy_above_the_free_gas_eV": {"r²SCAN+rVV10": 1.84, "rev-vdW-DF2": 1.83, "PBE0-D3(BJ)": 1.87, "r²SCAN": 1.97}, "r²SCAN+rVV10": {"it_is": "a converged saddle", "zero-point_energy_above_the_free_gas's_eV": 0.18, "gas's_wavenumbers_per_cm": [380, 600, 760, 1090, 4400], "gas's_bonds_Å": [0.737], "nearest_contacts_Å": "H···O 1.94, H···O 1.95, H···O 1.99, H···O 2.10, H···Ga 2.25, H···Ga 2.38", "gas's_Bader_charge": -0.03, "from_its_centre_to_the_untouched_film's_nearest_atom_Å": 1.56, "film's_largest_move_Å": "O 0.60", "film's_strain_energy_eV": 0.64, "film's_bonds_changed": "none", "gas's_atoms_from_its_centre_Å": "H 0.03 -0.20 0.31; H -0.03 0.20 -0.31", "film's_atoms_within_4_Å_of_that_centre": "O 1.71 -0.11 1.28; O -1.81 0.66 -0.95; Ga 2.07 -0.62 -0.54; O -1.19 -0.78 1.77; O 0.95 -0.56 -2.01; Ga -2.44 -0.67 0.25; Ga -0.71 0.15 -2.59; Ga -1.51 2.28 -0.12; Ga 1.23 1.55 1.97; O 0.04 2.67 0.95; Ga 0.67 -1.00 2.66; O 2.28 -2.44 -0.23; O 3.33 0.75 -0.57; O -0.30 -3.36 -0.88; O -2.58 -2.39 -0.42; O 0.89 0.65 3.55; O -1.90 -1.20 -3.00; O 1.60 -2.60 2.41; O 1.81 2.77 -2.08; O -0.45 1.74 -3.48; Ga -1.59 -2.85 -2.16; O -1.23 3.43 -1.53"}}, "barrier_to_diffusion_eV": {"r²SCAN+rVV10": 1.8, "rev-vdW-DF2": 1.7, "PBE0-D3(BJ)": 1.86, "r²SCAN": 1.81}, "the_step_across_that_top_in_r²SCAN+rVV10": {"gas's_move_Å": 3.2, "film's_largest_move_Å": 0.2, "smallest_ring_found_that_the_gas_passes_through": "Ga₄O₄", "top_above_the_minima_on_its_two_sides,_at_the_relaxations'_settings_eV": [1.1, 1.2]}}, "cell 3": {"search": "The potential tried 73 windows and relaxed 45 hops among 38 sites, in 36,059 force calls. The path repeats after 10.8 Å. DFT was run at 1 of its 5 tops, and at 4 of rival paths.", "highest_top": {"energy_above_the_free_gas_eV": {"r²SCAN+rVV10": 1.63, "rev-vdW-DF2": 1.7, "PBE0-D3(BJ)": 1.6, "r²SCAN": 1.75}, "r²SCAN+rVV10": {"it_is": "a converged saddle", "zero-point_energy_above_the_free_gas's_eV": 0.21, "gas's_wavenumbers_per_cm": [790, 890, 1010, 1030, 4030], "gas's_bonds_Å": [0.758], "nearest_contacts_Å": "H···O 1.72, H···O 1.97, H···Ga 2.00, H···O 2.19, H···O 2.30, H···Ga 2.36", "gas's_Bader_charge": -0.02, "from_its_centre_to_the_untouched_film's_nearest_atom_Å": 1.83, "film's_largest_move_Å": "Ga 0.47", "film's_strain_energy_eV": 0.44, "film's_bonds_changed": {"broken": {"Ga–O": 1}, "made": {"Ga–O": 1}}, "gas's_atoms_from_its_centre_Å": "H 0.05 -0.34 0.17; H -0.05 0.34 -0.17", "film's_atoms_within_4_Å_of_that_centre": "O 1.38 -1.38 0.49; Ga -1.82 -0.32 -0.84; O -1.48 1.70 -0.16; O -0.46 -0.38 -2.19; O 0.47 1.11 1.93; Ga -1.36 1.17 1.62; Ga 1.11 -1.30 -1.71; O -2.20 -0.40 1.10; Ga 1.93 0.01 1.57; Ga -0.26 3.07 -0.36; O -2.11 -2.21 -0.97; O 2.68 -0.29 -1.75; O 1.60 3.08 -0.64; O 0.92 -3.27 -1.12; O -3.02 0.20 -2.20; Ga 2.12 -3.12 0.51; O 3.72 0.26 0.90; O -0.05 3.72 1.38; Ga -0.98 -3.74 -0.93"}}, "barrier_to_diffusion_eV": {"r²SCAN+rVV10": 1.4, "rev-vdW-DF2": 1.43, "PBE0-D3(BJ)": 1.33, "r²SCAN": 1.38}, "the_step_across_that_top_in_r²SCAN+rVV10": {"gas's_move_Å": 4.2, "film's_largest_move_Å": 0.4, "smallest_ring_found_that_the_gas_passes_through": "Ga₅O₅", "top_above_the_minima_on_its_two_sides,_at_the_relaxations'_settings_eV": [1.2, 1.08]}}, "cell 4": {"search": "The potential tried 72 windows and relaxed 75 hops among 51 sites, in 48,748 force calls. The path repeats after 10.6 Å. DFT was run at 8 of its 19 tops, and at 0 of rival paths.", "highest_top": {"energy_above_the_free_gas_eV": {"r²SCAN+rVV10": 2.11, "rev-vdW-DF2": 2.22, "PBE0-D3(BJ)": 1.97, "r²SCAN": 2.22}, "r²SCAN+rVV10": {"it_is": "a converged saddle", "zero-point_energy_above_the_free_gas's_eV": 0.17, "gas's_wavenumbers_per_cm": [500, 590, 670, 1070, 4360], "gas's_bonds_Å": [0.739], "nearest_contacts_Å": "H···O 1.93, H···O 2.08, H···O 2.10, H···Ga 2.32, H···Ga 2.36, H···O 2.39", "gas's_Bader_charge": -0.02, "from_its_centre_to_the_untouched_film's_nearest_atom_Å": 1.68, "film's_largest_move_Å": "O 1.25", "film's_strain_energy_eV": 1.0, "part_of_that_which_stays_once_the_film_is_relaxed_without_the_gas_eV": 0.2, "film's_bonds_changed": {"broken": {"Ga–O": 6}, "made": {"Ga–O": 2}}, "gas's_atoms_from_its_centre_Å": "H 0.05 0.18 -0.32; H -0.05 -0.18 0.32", "film's_atoms_within_4_Å_of_that_centre": "O -1.35 1.29 1.06; O 0.22 -2.15 -0.29; O 1.31 0.57 -1.73; Ga 1.52 -1.26 -1.38; Ga -1.44 -1.66 -1.00; O 1.75 0.94 1.42; Ga -1.26 2.13 -0.55; O -1.90 -0.07 -1.93; Ga 2.44 1.33 -0.36; O -2.21 -1.56 0.78; Ga 0.13 1.53 2.37; O 2.95 -0.53 -0.31; Ga -2.90 0.12 1.24; O -0.34 -1.88 -2.73; O -0.14 -0.14 3.33; Ga 0.40 -3.06 1.30; Ga 2.69 -0.61 2.01; O -0.67 2.43 -2.30; O 2.16 -2.36 1.59; Ga 0.86 1.71 -3.10; O 2.10 3.23 -0.30; O -3.10 2.17 -0.86; Ga -1.11 -0.52 -3.72"}}, "barrier_to_diffusion_eV": {"r²SCAN+rVV10": 2.05, "rev-vdW-DF2": 2.07, "PBE0-D3(BJ)": 1.94, "r²SCAN": 2.03}, "the_step_across_that_top_in_r²SCAN+rVV10": {"gas's_move_Å": 2.6, "film's_largest_move_Å": 0.9, "smallest_ring_found_that_the_gas_passes_through": "Ga₅O₅", "top_above_the_minima_on_its_two_sides,_at_the_relaxations'_settings_eV": [0.73, 0.18]}}, "cell 5": {"search": "The potential tried 71 windows and relaxed 24 hops among 31 sites, in 20,721 force calls. The path repeats after 10.9 Å. DFT was run at 2 of its 8 tops, and at 0 of rival paths.", "highest_top": {"energy_above_the_free_gas_eV": {"r²SCAN+rVV10": 1.48, "rev-vdW-DF2": 1.54, "PBE0-D3(BJ)": 1.43, "r²SCAN": 1.6}, "r²SCAN+rVV10": {"it_is": "a converged saddle", "zero-point_energy_above_the_free_gas's_eV": 0.2, "gas's_wavenumbers_per_cm": [610, 750, 960, 1030, 4280], "gas's_bonds_Å": [0.742], "nearest_contacts_Å": "H···O 1.89, H···O 2.08, H···Ga 2.15, H···O 2.16, H···O 2.18, H···O 2.28", "gas's_Bader_charge": -0.01, "from_its_centre_to_the_untouched_film's_nearest_atom_Å": 1.98, "film's_largest_move_Å": "O 0.24", "film's_strain_energy_eV": 0.29, "film's_bonds_changed": "none", "gas's_atoms_from_its_centre_Å": "H -0.21 -0.24 0.19; H 0.21 0.24 -0.19", "film's_atoms_within_4_Å_of_that_centre": "Ga 0.65 -1.37 -1.54; O -0.86 -0.31 -1.98; O 1.04 0.29 1.90; O -0.74 2.04 0.24; O -0.34 -2.04 0.75; O 1.97 -1.20 -0.23; Ga -1.73 1.23 -1.13; Ga 1.06 2.03 1.07; Ga 1.35 -1.75 1.51; O 2.07 2.09 -0.60; Ga -1.54 -1.73 2.17; O -1.71 0.06 2.76; O -0.25 -3.04 -1.71; Ga -1.55 -3.14 -0.28; O -2.76 -2.08 0.83; Ga 0.01 0.28 3.61; O 0.26 -1.77 3.25; O 1.78 -1.36 -3.04; Ga -0.87 0.50 -3.67; O -3.54 1.28 -0.68; O -1.79 1.89 -2.88; Ga -2.22 1.92 2.57; O -0.40 2.28 3.14; O 0.88 1.07 -3.72; Ga 2.80 0.44 2.78; Ga 3.83 -1.09 -0.34"}}, "barrier_to_diffusion_eV": {"r²SCAN+rVV10": 1.22, "rev-vdW-DF2": 1.17, "PBE0-D3(BJ)": 1.21, "r²SCAN": 1.22}, "the_step_across_that_top_in_r²SCAN+rVV10": {"gas's_move_Å": 4.3, "film's_largest_move_Å": 0.5, "smallest_ring_found_that_the_gas_passes_through": "Ga₄O₄", "top_above_the_minima_on_its_two_sides,_at_the_relaxations'_settings_eV": [0.96, 0.65]}}}, "notes_on_the_results": {"doubts": ["The gas broke up or bonded to the film in 42 of the learned potential's 1268 relaxations to a site, and in r²SCAN+rVV10's runs at 2 of 46 sites and tops. Those runs are left out. Many starts force it into tight places, so that share isn't a likelihood. Such a reaction could hold it more tightly, or carry it through in another form. A path also has to go round any hop in which it reacts, which can make the barrier far higher.", "In cell 5, 2 of r²SCAN+rVV10's relaxations to a site didn't converge, so a lower site may have been missed."]}, "run_times": ["r²SCAN+rVV10 relaxation and vibrations of the free gas, in VASP (2 atoms): 198 s on 16 vCPUs (AMD EPYC).", "single points in r²SCAN+rVV10, then rev-vdW-DF2, then r²SCAN, then PBE0-D3(BJ), in VASP, 16 runs (2 to 107 atoms): 162 to 3,820 s each on 16 vCPUs (AMD EPYC, Intel Xeon).", "r²SCAN+rVV10 relaxation of the film alone, in VASP, 9 runs (105 atoms): 362 to 1,476 s each on 16 vCPUs (AMD EPYC, Intel Xeon).", "the search for sites and paths with the learned potential PET-MAD-S 1.6, 5 runs (107 atoms): 2,947 to 8,712 s each on 16 vCPUs (AMD EPYC, Intel Xeon).", "r²SCAN+rVV10 relaxation of the gas at a site, in VASP, 18 runs (107 atoms): 326 to 1,609 s each on 16 vCPUs (AMD EPYC, Intel Xeon).", "r²SCAN+rVV10 search for the saddle at a top, in VASP, 28 runs (107 atoms): 534 to 1,401 s each on 16 vCPUs (AMD EPYC, Intel Xeon).", "r²SCAN+rVV10 relaxations from both sides of the highest top, in VASP, 5 runs (107 atoms): 1,860 to 4,666 s each on 16 vCPUs (AMD EPYC).", "single points in r²SCAN+rVV10, in VASP, 10 runs (105 atoms): 405 to 1,244 s each on 16 vCPUs (AMD EPYC, Intel Xeon).", "r²SCAN+rVV10 vibrations of the gas in the held film, in VASP, 10 runs (107 atoms): 969 to 1,873 s each on 16 vCPUs (AMD EPYC, Intel Xeon)."]}